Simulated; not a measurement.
{"material": "amorphous SiO₂/largely crystalline HfO₂ with an oxide layer of 50% Dy and 50% Sr", "family": "dipole layers between amorphous silica and largely crystalline hafnia", "design": {"dopant": "Dy", "codopant": "Sr", "share": 50}, "added_cations_1e14_per_cm2": {"Dy": 3.63, "Sr": 3.63}, "method": "Learned potentials made this structure. NEP89 quenched the two films, and PET-MAD relaxed them, and then, with every mass set to 25 u, melted the middle of the stack at 5000 K, held it at 3200 K for 4.5 ps, cooled it to 1400 K in 9 ps and then to 100 K, and relaxed it. r²SCAN in our DFT code at 500 eV (PAW, Γ point, dipole correction) then relaxed it for up to 12 steps, towards 0.12 eV/Å. Atoms tagged 0 stayed where the potentials put them, and those tagged 2 moved as one body. The undoped stacks' and crystalline oxides' values were calculated beforehand in our DFT code, with the same PAW files. A threshold shift is the vacuum step of a blank, which is the same stack with a layer of HfO₂, less this stack's. The learned potential is poor for open 4f shells, so it melted Y in place of Dy, and only the DFT relaxation tells the two apart. There Dy is trivalent, with its 4f electrons held in the core, so their levels are left out of the gap.", "check_against_measurements": "This method missed its check: for six elements, differences between mean shifts were 0.32 V off, where 0.25 was allowed and predicting no change gives 0.44. That supports a large change's direction, and not its size. The other quantities are unchecked. Measured with Dy alone, in other stacks: about −0.25 V from a 1 nm cap, of which an unknown share reached the interface (Van Elshocht et al., Journal of Vacuum Science and Technology B 27, 209, 2009). Measured with Sr alone, in other stacks: the most negative of five caps of unknown dose (Kirsch et al., Applied Physics Letters, 2008), whose shifts were 0.25 to 0.6 V in size (Sivasubramani et al., VLSI Symposium 2007).", "limits": "There is no silicon channel, gate metal or fixed charge, and the layer was put at the interface by hand. The potentials have no explicit long-range electrostatics. PET-MAD's energies favour large dipoles more than r²SCAN's do, so it probably exaggerates differences between layers. The slab's free faces can set its gap. The melt's height is fixed by an assumed volume for each oxide, which the added thickness mostly repeats.", "note": "This is one small glass. Its step scatters from glass to glass by 0.6 to 1.2 V, depending on the layer, so only the mean of many is a prediction. A state's shares are as our DFT code divides it among the atoms, and another division would give other shares.", "caution": "Some of these results are doubtful; see the notes after them.", "zero_of_the_shifts": "The blank only adds HfO₂ to HfO₂, which should shift nothing, yet its vacuum step lies 0.26 ± 0.05 V from that of the stack with no layer, for an unknown cause. So the zero of these shifts is unsure by about that much, and those from the blank were mostly more negative than the measured ones.", "threshold_shift_of_all_cells_V": {"mean": -0.905, "standard_error": 0.085, "cells": 127, "mean_from_the_stack_with_no_layer": -0.65}, "r2SCAN": {"vacuum_step_hafnia_less_silica_eV": -0.739, "slab_gap_eV": 3.931, "highest_filled_state_shares": {"O": 0.94, "Si": 0.0, "Hf": 0.04, "Dy": 0.01, "Sr": 0.01}, "lowest_empty_state_shares": {"O": 0.45, "Si": 0.02, "Hf": 0.5, "Dy": 0.01, "Sr": 0.02}, "threshold_shift_V": -1.122, "largest_force_left_eV_per_angstrom": 0.093, "dopants": {"Dy": {"effective_coordination_number": 5.47, "oxygen_bond_angstrom": 2.252, "share_of_its_oxygens_on_Si": 0.3, "share_of_its_oxygens_on_Hf": 0.7}, "Sr": {"effective_coordination_number": 5.12, "oxygen_bond_angstrom": 2.54, "share_of_its_oxygens_on_Si": 0.53, "share_of_its_oxygens_on_Hf": 0.53}}, "Si_O_Si_bridges": 43, "oxygens_on_one_Si": 10, "O_O_bonds": 0}, "structure_from_the_learned_potentials": {"cell_angstrom": [10.5, 10.5, 29.0], "elements": "O O O O Si O Si O O O O O Si O O Si Si Si O Si Si O O O Si O Si O O Si O O O Si O O O O O Si Si O O Si O O O O O Si Si O O O O O O Si Si O Si O O O Si Si O O Si O O Si O Hf Hf O O O O O O O O O O O O Hf O O Hf Hf O O O Hf Hf O O Hf O Hf Hf O Hf Hf Hf Hf O O Hf O Hf O O O O O O O O O O Hf O O O O Hf Hf Hf Hf O O O O Hf O Hf O O Hf O O O Dy O Dy Sr Sr O Sr Sr O O O O Dy O Dy O O", "tags": "010011110010000101000110111100010010000011101100100010111111000110101101212112222211122112221222111211121121112222121111211121222112122222212111111111111111111111", "positions_angstrom": [[7.958, 3.794, 7.659], [5.772, 8.321, 10.129], [5.118, 6.359, 5.359], [9.864, 5.05, 6.108], [2.938, 9.632, 9.562], [0.904, 2.83, 9.915], [10.239, 9.181, 14.623], [8.524, 1.482, 12.642], [9.252, 0.925, 7.811], [0.346, 1.408, 5.678], [0.317, 8.093, 15.675], [6.62, 9.999, 7.673], [1.799, 3.466, 8.622], [5.679, 4.941, 7.448], [5.818, 0.955, 5.5], [1.029, 1.288, 10.559], [1.825, 1.175, 6.355], [4.457, 7.537, 10.726], [1.164, 7.209, 6.566], [4.845, 2.131, 6.051], [5.746, 4.946, 5.815], [6.52, 3.538, 9.709], [6.837, 9.943, 12.85], [1.703, 10.051, 6.361], [3.705, 4.759, 10.541], [4.443, 6.974, 12.268], [0.152, 7.291, 12.261], [4.26, 6.15, 9.886], [5.318, 7.782, 7.689], [0.31, 5.913, 7.14], [3.46, 8.271, 6.014], [2.559, 5.147, 11.633], [8.858, 8.914, 8.84], [5.643, 9.071, 8.622], [3.197, 8.554, 10.734], [2.117, 8.838, 8.44], [7.311, 4.863, 5.351], [4.976, 3.59, 5.299], [1.847, 2.175, 7.643], [2.095, 8.552, 6.841], [9.325, 7.453, 9.471], [1.09, 1.501, 12.164], [7.766, 0.301, 10.284], [9.296, 1.217, 6.181], [10.044, 8.538, 13.112], [3.206, 3.838, 9.313], [4.357, 10.012, 8.94], [9.771, 6.56, 8.166], [8.103, 6.742, 10.188], [6.4, 3.652, 8.132], [5.002, 7.804, 6.089], [8.697, 2.614, 5.605], [0.02, 7.594, 10.64], [8.28, 0.032, 5.632], [10.292, 0.389, 10.093], [6.133, 1.756, 11.673], [0.836, 10.432, 14.443], [8.973, 0.017, 9.201], [7.368, 0.661, 11.896], [2.581, 1.811, 14.449], [6.719, 10.214, 6.036], [3.318, 1.574, 5.777], [5.481, 2.404, 7.561], [4.768, 3.998, 11.483], [3.013, 6.229, 12.819], [8.514, 4.124, 6.163], [2.353, 0.522, 10.089], [6.064, 8.851, 5.411], [6.223, 3.312, 11.287], [7.312, 4.177, 12.125], [1.253, 4.799, 7.873], [1.117, 1.458, 13.847], [6.268, 2.57, 21.877], [8.967, 9.438, 19.593], [7.732, 2.567, 23.27], [4.743, 9.547, 17.935], [10.164, 4.312, 20.02], [1.015, 6.07, 21.88], [1.015, 9.574, 21.877], [1.018, 2.573, 21.887], [8.99, 9.583, 21.679], [3.779, 7.824, 23.636], [7.182, 4.866, 16.403], [6.263, 0.354, 15.969], [9.872, 0.878, 20.019], [6.585, 4.315, 23.699], [3.742, 9.584, 21.681], [0.888, 0.925, 18.443], [7.338, 2.285, 18.169], [3.777, 4.322, 23.647], [5.155, 7.818, 22.171], [7.737, 6.067, 23.269], [7.755, 7.635, 19.498], [1.34, 7.822, 23.689], [8.993, 2.571, 21.688], [5.149, 0.82, 22.169], [6.017, 4.154, 17.871], [4.914, 7.908, 20.076], [4.768, 2.4, 17.909], [10.399, 0.823, 22.172], [7.224, 9.994, 18.837], [6.158, 8.084, 18.389], [3.453, 9.643, 19.552], [6.59, 7.818, 23.695], [3.584, 6.098, 19.461], [5.97, 0.782, 17.928], [7.737, 9.571, 23.266], [3.524, 2.614, 19.53], [10.106, 2.594, 18.042], [2.24, 0.885, 19.916], [2.487, 6.07, 23.266], [6.264, 9.569, 21.881], [2.486, 2.571, 23.274], [9.025, 4.322, 23.643], [2.403, 4.341, 19.724], [1.333, 0.82, 23.698], [0.885, 4.506, 16.171], [7.663, 4.541, 19.304], [10.215, 7.82, 20.024], [10.052, 6.04, 17.967], [9.024, 0.819, 23.644], [2.175, 9.941, 17.775], [4.92, 4.253, 19.871], [8.95, 6.047, 19.613], [6.582, 0.82, 23.695], [2.47, 7.893, 19.588], [3.775, 0.823, 23.643], [1.336, 4.324, 23.701], [10.402, 7.823, 22.167], [8.793, 2.775, 19.508], [6.74, 9.072, 14.761], [10.401, 4.319, 22.175], [7.161, 7.089, 14.12], [8.992, 6.073, 21.683], [9.029, 7.824, 23.636], [3.744, 6.068, 21.683], [2.486, 9.574, 23.264], [3.742, 2.575, 21.689], [5.149, 4.316, 22.174], [2.132, 2.555, 17.856], [6.266, 6.066, 21.884], [0.985, 4.397, 18.147], [4.876, 0.82, 19.97], [6.918, 7.917, 16.577], [8.792, 9.764, 15.053], [0.986, 7.899, 17.9], [10.125, 9.78, 18.043], [7.512, 6.342, 12.148], [3.423, 10.154, 15.626], [9.26, 5.997, 15.626], [2.304, 6.022, 17.876], [8.404, 1.655, 15.169], [9.764, 3.471, 12.111], [0.009, 2.532, 14.264], [4.594, 4.408, 16.385], [4.866, 8.428, 14.946], [5.224, 6.254, 18.076], [2.759, 3.814, 15.481], [3.419, 5.565, 14.206], [5.48, 6.291, 15.571], [1.693, 7.173, 12.812], [9.718, 5.988, 12.644]]}, "structure_after_r2SCAN": {"cell_angstrom": [10.5, 10.5, 29.0], "elements": "O O O O Si O Si O O O O O Si O O Si Si Si O Si Si O O O Si O Si O O Si O O O Si O O O O O Si Si O O Si O O O O O Si Si O O O O O O Si Si O Si O O O Si Si O O Si O O Si O Hf Hf O O O O O O O O O O O O Hf O O Hf Hf O O O Hf Hf O O Hf O Hf Hf O Hf Hf Hf Hf O O Hf O Hf O O O O O O O O O O Hf O O O O Hf Hf Hf Hf O O O O Hf O Hf O O Hf O O O Dy O Dy Sr Sr O Sr Sr O O O O Dy O Dy O O", "tags": "010011110010000101000110111100010010000011101100100010111111000110101101212112222211122112221222111211121121112222121111211121222112122222212111111111111111111111", "positions_angstrom": [[7.958, 3.794, 7.659], [5.756, 8.32, 10.127], [5.118, 6.359, 5.359], [9.864, 5.05, 6.108], [2.916, 9.686, 9.542], [0.828, 2.859, 9.837], [10.111, 9.447, 14.394], [8.482, 1.652, 12.445], [9.252, 0.925, 7.811], [0.346, 1.408, 5.678], [0.147, 8.34, 15.426], [6.62, 9.999, 7.673], [1.799, 3.466, 8.622], [5.679, 4.941, 7.448], [5.818, 0.955, 5.5], [0.972, 1.327, 10.492], [1.825, 1.175, 6.355], [4.389, 7.597, 10.683], [1.164, 7.209, 6.566], [4.845, 2.131, 6.051], [5.746, 4.946, 5.815], [6.498, 3.631, 9.707], [6.786, 10.05, 12.61], [1.703, 10.051, 6.361], [3.64, 4.84, 10.505], [4.364, 7.015, 12.207], [0.054, 7.437, 12.186], [4.151, 6.232, 9.816], [5.318, 7.782, 7.689], [0.31, 5.913, 7.14], [3.46, 8.271, 6.014], [2.454, 5.235, 11.55], [8.858, 8.914, 8.84], [5.643, 9.071, 8.622], [3.163, 8.647, 10.744], [2.117, 8.838, 8.44], [7.311, 4.863, 5.351], [4.976, 3.59, 5.299], [1.847, 2.175, 7.643], [2.095, 8.552, 6.841], [9.311, 7.457, 9.436], [1.04, 1.641, 12.059], [7.708, 0.404, 10.148], [9.296, 1.217, 6.181], [9.973, 8.783, 12.885], [3.196, 3.837, 9.321], [4.357, 10.012, 8.94], [9.771, 6.56, 8.166], [8.077, 6.745, 10.109], [6.4, 3.652, 8.132], [5.002, 7.804, 6.089], [8.697, 2.614, 5.605], [0.018, 7.611, 10.554], [8.28, 0.032, 5.632], [10.27, 0.366, 10.076], [6.044, 1.854, 11.591], [0.766, 10.641, 14.286], [8.956, 0.02, 9.174], [7.325, 0.798, 11.745], [2.514, 2.023, 14.288], [6.719, 10.214, 6.036], [3.318, 1.574, 5.777], [5.481, 2.404, 7.561], [4.726, 4.141, 11.461], [2.888, 6.34, 12.724], [8.514, 4.124, 6.163], [2.316, 0.587, 10.019], [6.064, 8.851, 5.411], [6.168, 3.418, 11.278], [7.245, 4.276, 12.131], [1.253, 4.799, 7.873], [1.048, 1.66, 13.715], [6.073, 3.004, 21.503], [8.784, 9.867, 19.226], [7.538, 3.002, 22.896], [4.561, 9.935, 17.574], [9.976, 4.733, 19.654], [0.82, 6.505, 21.506], [0.82, 10.009, 21.503], [0.823, 3.008, 21.513], [8.796, 10.018, 21.306], [3.584, 8.258, 23.262], [6.99, 5.159, 16.081], [6.149, 0.672, 15.65], [9.704, 1.308, 19.647], [6.39, 4.75, 23.325], [3.547, 10.019, 21.307], [0.704, 1.34, 18.075], [7.149, 2.666, 17.836], [3.582, 4.756, 23.273], [4.96, 8.253, 21.797], [7.543, 6.502, 22.895], [7.564, 8.064, 19.2], [1.145, 8.257, 23.315], [8.798, 3.006, 21.314], [4.954, 1.255, 21.795], [5.847, 4.486, 17.578], [4.728, 8.334, 19.713], [4.564, 2.74, 17.559], [10.204, 1.258, 21.798], [7.033, 10.397, 18.506], [5.99, 8.486, 18.06], [3.264, 10.053, 19.195], [6.396, 8.253, 23.321], [3.41, 6.517, 19.092], [5.78, 1.156, 17.586], [7.543, 10.006, 22.892], [3.327, 3.022, 19.177], [9.902, 3.001, 17.654], [2.046, 1.314, 19.553], [2.292, 6.505, 22.892], [6.07, 10.004, 21.507], [2.291, 3.006, 22.9], [8.83, 4.757, 23.269], [2.225, 4.752, 19.364], [1.138, 1.255, 23.324], [0.717, 4.877, 15.851], [7.486, 4.946, 18.962], [10.033, 8.252, 19.638], [9.862, 6.447, 17.629], [8.83, 1.254, 23.27], [1.987, 10.335, 17.452], [4.74, 4.655, 19.516], [8.738, 6.469, 19.256], [6.387, 1.255, 23.321], [2.295, 8.307, 19.261], [3.58, 1.258, 23.269], [1.142, 4.759, 23.327], [10.208, 8.258, 21.793], [8.625, 3.192, 19.144], [6.651, 9.33, 14.544], [10.206, 4.754, 21.801], [7.057, 7.352, 13.906], [8.797, 6.508, 21.309], [8.834, 8.259, 23.262], [3.55, 6.503, 21.309], [2.291, 10.01, 22.89], [3.547, 3.01, 21.315], [4.955, 4.751, 21.8], [1.948, 2.978, 17.487], [6.071, 6.501, 21.51], [0.786, 4.847, 17.811], [4.692, 1.224, 19.613], [6.869, 8.217, 16.32], [8.683, 10.077, 14.785], [0.784, 8.298, 17.606], [9.922, 10.227, 17.663], [7.364, 6.445, 12.038], [3.297, 10.371, 15.336], [9.081, 6.302, 15.322], [2.111, 6.453, 17.543], [8.294, 1.977, 15.027], [9.724, 3.659, 11.97], [-0.05, 2.743, 14.118], [4.386, 4.778, 16.221], [4.767, 8.693, 14.694], [5.064, 6.674, 17.736], [2.601, 3.989, 15.37], [3.297, 5.719, 14.108], [5.31, 6.575, 15.32], [1.592, 7.304, 12.726], [9.581, 6.182, 12.609]]}, "notes_on_the_results": {"known_limit": "Where our DFT code holds a lanthanide's 4f shell in the core, it uses pslibrary's PAW files with an added f projector. That projector was set by agreement with VASP, so a repeat in VASP isn't wholly independent. "}, "run_times": ["melt and quench of 2 cells with the learned potential PET-MAD, 64 runs (162 atoms): 2,756 to 5,917 s each on 4 vCPUs (AMD EPYC, Intel Xeon).", "r²SCAN relaxation in our DFT code, 128 runs (162 atoms): 117 to 657 s each on 16 vCPUs (AMD EPYC, Intel Xeon).", "HSE06 single point in our DFT code, 3 runs (162 atoms): 577 to 1,061 s each on 16 vCPUs (AMD EPYC, Intel Xeon)."]}